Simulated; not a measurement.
{"title": "Diffusion of Au through Al₃Sc, by Al vacancies", "series": ["Au in intermetallic compounds, on a host atom's site", "Guests in Al₃Sc, on the Al site"], "method": "Plane-wave PAW DFT in our DFT code, in a neutral periodic cell of the ideal crystal, of fixed size, at 0 K, with no zero-point energy or spin–orbit coupling. The learned potential PET-OMat-S 1.0 proposed starting structures, and gives none of the values. r²SCAN relaxed them with quicker settings: a 2×2×2 k-mesh, a smearing of 0.2 eV, coarser grids, larger cores for a host's late metals, and plane waves that fade out around 390 eV. r²SCAN's energies are single points at those structures, on a 6×6×6 mesh (interpolated from a coarser one) with that cutoff at 450 eV and a search for lower electronic and magnetic states, and are extrapolated from a smearing of 0.1 eV to none. PBEsol, RPBE and optB86b-vdW gave single points on the coarse mesh, with spin only where r²SCAN has moments and with those structures stretched to each one's own lattice, and take r²SCAN's correction for the mesh.", "search": "The potential found 9 forms and tried 29 paths between them. r²SCAN then made 10 relaxations, screened the saddles that could matter by single points, and made 4 climbing-image elastic bands, from bent starts. No saddle's vibrations were calculated. The search allows one vacancy, within 5.3 Å of the guest, and at most one host atom on a wrong site, so it leaves out clusters of vacancies. This is diffusion through the perfect lattice, while in a real film grain boundaries are often much faster.", "definitions": "The migration barrier is the highest saddle of the lowest path found on which the guest can travel without end, over the defect's lowest form. The pair has to travel as a whole, so the vacancy must also get round the guest, or leave it and come back. A binding energy is positive where the two attract. The activation energies are the highest saddle over the lone guest on its site, with and without the cost of making the vacancy, and hold at low temperature while few guests are paired. But where a vacancy costs less than the binding energy, most guests on these sites are paired in equilibrium, so the one with equilibrium vacancies counts from the pair, and equals the migration barrier. Clusters aren't allowed for. A guest that prefers another sort of site has to pay that difference too. A removed host atom goes to a reservoir at either of two limits. Each is where the host meets that pure element (face-centred cubic Al; hexagonal close-packed Sc) or, if that comes first, where the other element's vacancies cost nothing. Each method has its own limits, which are named as in r²SCAN. These are outer bounds, which ignore antisites, the host's other compounds and any that the guest would form. A relaxation volume is by how much the defect would swell a free crystal, and directions are on the conventional cell's three axes.", "known_errors": "Against measurements, the main method's activation energies with equilibrium vacancies, taken at a pure element's chemical potential or midway between the two and not at these records' narrower limits, were 51% off on average (2.25 eV, and at worst 101% too high, for Mo in MoSi₂) for 10 cases in TiC, ZrC, NbC, NiAl, MoSi₂, TiSi₂, CoSi₂ and TiN, and 9 were too high. That misses our mark for the values. The other functionals erred alike. The cell's size and the search's limits explain a part. The rest, which wasn't tested, is probably that real samples are off stoichiometry, and diffuse by clusters of defects or along boundaries. So diffusion in a real film may be many decades faster. The barrier wasn't checked apart from the other terms. In tests, a final mesh 1.6 times as dense moved 9 barriers by 0.01 eV on average (0.4% of their size, and 0.03 eV at most), and 21 vacancies' formation energies by 0.03 eV on average (1.4% of their size, and 0.13 eV at most). Cells of twice the size moved 14 barriers by 0.09 eV on average (3.0% of their size, and 0.39 eV at most), and 12 vacancies' formation energies by 0.07 eV on average (2.3% of their size, and 0.29 eV at most). VASP in our DFT code's place moved 7 barriers by 0.01 eV on average (0.3% of their size, and 0.02 eV at most), and 4 vacancies' formation energies by 0.01 eV on average (0.3% of their size, and 0.02 eV at most). The search can miss a lower path or form. Of 53 routes that a test searched again, twice as hard and with other potentials, 4 ended with a saddle or a resting form over 0.1 eV lower, and 2 with one that much higher, by up to 23% of the barrier. Binding energies are less sure in proportion. The denser mesh moved 7 of them by 0.03 eV on average (9% of their size, and 0.06 eV at most), and the larger cells moved 10 by 0.04 eV (10%, and 0.14 eV at most).", "host": {"name": "Al₃Sc", "structure": "Cu₃Au type", "space_group": "Pm-3m (221)", "r²SCAN lattice constants, Å": [4.087, 4.087, 4.087], "r²SCAN bulk modulus, GPa": 94, "supercell": "108 sites, at least 12.26 Å from their images", "formation energy, eV per atom": {"r²SCAN": -0.49, "PBEsol": -0.47, "RPBE": -0.44, "optB86b-vdW": -0.48}, "r²SCAN mean Bader charges, e": {"Al": -0.42, "Sc": 1.26}, "r²SCAN chemical potentials, in eV from the pure elements'": {"Al-rich": {"Al": 0.0, "Sc": -1.96}, "Sc-rich": {"Al": -0.65, "Sc": 0.0}}}, "values": {"migration barrier, eV": {"r²SCAN": 1.1, "PBEsol": 1.18, "RPBE": 0.94, "optB86b-vdW": 1.08}, "vacancy's formation energy, eV": {"against pure Al": {"r²SCAN": 1.51, "PBEsol": 1.57, "RPBE": 1.35, "optB86b-vdW": 1.45}, "Al-rich": {"r²SCAN": 1.51, "PBEsol": 1.57, "RPBE": 1.35, "optB86b-vdW": 1.45}, "Sc-rich": {"r²SCAN": 0.86, "PBEsol": 0.94, "RPBE": 0.76, "optB86b-vdW": 0.81}}, "activation energy with equilibrium vacancies, eV": {"Al-rich": {"r²SCAN": 2.68, "PBEsol": 2.82, "RPBE": 2.35, "optB86b-vdW": 2.61}, "Sc-rich": {"r²SCAN": 2.03, "PBEsol": 2.19, "RPBE": 1.77, "optB86b-vdW": 1.97}}, "binding energy of the lowest pair, eV": {"r²SCAN": -0.07, "PBEsol": -0.07, "RPBE": -0.06, "optB86b-vdW": -0.07}, "activation energy at a fixed concentration of vacancies, eV": {"r²SCAN": 1.17, "PBEsol": 1.24, "RPBE": 1.0, "optB86b-vdW": 1.15}, "r²SCAN binding energy of a pair 5.01 Å apart, eV": -0.07, "the path's highest hop that moves the guest": {"in which": "the guest moves 2.93 Å", "its top over the lowest pair, eV": {"r²SCAN": 1.1, "PBEsol": 1.18, "RPBE": 0.94, "optB86b-vdW": 1.08}}, "directions": "That barrier is for travel in all three dimensions.", "agreement": "r²SCAN, PBEsol, RPBE and optB86b-vdW put the migration barrier from 0.94 to 1.18 eV, a spread of 22% of r²SCAN's value."}, "rates": {"about": "Each is log₁₀ of a rate in s⁻¹, as ν exp(−E/kT) with that functional's energy. ν is 1.8 THz, the frequency in a sine-shaped well of the limiting hop's r²SCAN height, length and mass. That leaves out the entropy and the number of equivalent hops, which can add two or more decades, and an error of 0.1 eV is 0.75 decades at 400 °C.", "one pair's passages over the highest saddle": {"100 °C": {"r²SCAN": -2.6, "PBEsol": -3.6, "RPBE": -0.5, "optB86b-vdW": -2.3}, "400 °C": {"r²SCAN": 4.0, "PBEsol": 3.4, "RPBE": 5.2, "optB86b-vdW": 4.2}, "800 °C": {"r²SCAN": 7.1, "PBEsol": 6.7, "RPBE": 7.8, "optB86b-vdW": 7.2}}}, "the lowest form, in r²SCAN": {"form": "The guest is on a site of Al, 0.01 Å from its centre. Empty site: Al (5.0 Å from the guest).", "guest's nearest atoms' distances, Å": {"Al": [2.84, 2.84, 2.85, 2.85, 2.85, 2.85, 2.86, 2.88], "Sc": [2.94, 2.94, 2.95, 2.95]}, "guest's Bader charge, e": -2.21, "guest's Bader volume, Å³": 28.1, "guest's moment, μB": 0.0, "relaxation volume, Å³": -0.1, "atoms around the guest (x y z from it, Å)": "Al -2.02 0.00 -2.00; Al 0.01 2.02 -2.00; Al 0.01 2.01 2.02; Al 0.00 -2.02 -2.00; Al 2.03 0.00 -2.00; Al -2.02 0.00 2.02; Al 0.04 -2.02 2.02; Al 2.06 -0.01 2.02; Sc -2.08 -2.08 0.02; Sc 2.09 -2.08 0.01; Sc -2.08 2.09 0.01; Sc 2.09 2.08 0.01"}, "the highest saddle, in r²SCAN": {"on a hop in which": "the guest moves 2.93 Å", "guest's nearest atoms' distances, Å": {"Al": [2.47, 2.48, 2.73, 2.73], "Sc": [2.87, 2.88]}, "guest's Bader charge, e": -2.14, "guest's Bader volume, Å³": 32.2, "guest's moment, μB": 0.0, "relaxation volume, Å³": 5.0, "atoms around the guest (x y z from it, Å)": "Al 2.29 0.66 0.66; Al -2.30 0.65 0.65; Al 0.00 0.64 2.66; Al 0.00 2.66 0.64; Sc 2.06 -1.41 -1.41; Sc -2.07 -1.41 -1.41; Sc 2.04 -1.41 2.65; Sc 2.04 2.65 -1.41"}, "path": {"about": "Energies here are r²SCAN's with the quicker settings, over form A, which is the lowest with the final ones. These hops can be repeated without end, and each round advances the guest by 2.36 Å along [1 1 -1] on average.", "forms": {"A": {"energy, eV": 0.0, "form": "The guest is on a site of Al, 0.01 Å from its centre. Empty site: Al (5.0 Å from the guest)."}, "B": {"energy, eV": 0.07, "form": "The guest is on a site of Al, 0.06 Å from its centre. Empty site: Al (4.0 Å from the guest)."}, "C": {"energy, eV": 0.01, "form": "The guest is on a site of Al, 0.03 Å from its centre. Empty site: Al (2.9 Å from the guest)."}}, "hops": [{"from": "A", "to": "B", "in which": "an atom of Al moves 2.82 Å", "top, eV": 1.07}, {"from": "B", "to": "A", "in which": "an atom of Al moves 2.82 Å", "top, eV": 1.07}, {"from": "A", "to": "C", "in which": "an atom of Al moves 2.84 Å", "top, eV": 1.05}, {"from": "C", "to": "C", "in which": "the guest moves 2.93 Å", "top, eV": 1.15}, {"from": "C", "to": "C", "in which": "an atom of Al moves 2.71 Å", "top, eV": 0.84}, {"from": "C", "to": "A", "in which": "an atom of Al moves 2.84 Å", "top, eV": 1.05}]}, "run_times": ["r²SCAN relaxation of the perfect supercell, in our DFT code (108 atoms): 33 s on 16 vCPUs (AMD EPYC).", "r²SCAN single points at the full cutoff, on the fine mesh with a search for lower electronic states, and on the coarse mesh, in our DFT code, 8 runs (107 to 108 atoms): 338 to 743 s each on 16 vCPUs (AMD EPYC).", "single points in PBEsol, RPBE, optB86b-vdW, in our DFT code, 4 runs (107 to 108 atoms): 67 to 690 s each on 8 vCPUs (AMD EPYC, Intel Xeon).", "relaxations of a reference crystal or molecule in each functional, in our DFT code, 8 runs (2 to 4 atoms): 5 to 23 s each on 8 vCPUs (AMD EPYC).", "a search for forms and paths with the learned potential PET-OMat-S 1.0, which only proposes structures (107 atoms): 320 s on 8 vCPUs (AMD EPYC).", "a stretch of the search for the lowest path, which is many r²SCAN relaxations and elastic bands, in our DFT code (107 atoms): 1,156 s on 16 vCPUs (AMD EPYC).", "a search for single sites' forms with the learned potential PET-OMat-S 1.0, which only proposes structures, 2 runs (107 to 108 atoms): 68 to 114 s each on 4 vCPUs (AMD EPYC, Intel Xeon).", "r²SCAN relaxations of one site, in our DFT code, 2 runs (107 to 108 atoms): 54 to 89 s each on 8 vCPUs (AMD EPYC)."]}